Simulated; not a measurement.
{"material": "Mo₀.₇₅W₀.₂₅Se₂ on MoSe₂", "family": "stacked monolayers of transition-metal dichalcogenides", "design": {"first": "MoSe2", "second": "Mo0.75W0.25Se2"}, "what": "The band offsets of one monolayer on another. The barrier for an electron is the second sheet's conduction edge less the first's, and for a hole the first's valence edge less the second's. Where a sheet's two faces are of different elements, the one named last faces the other sheet. A polar sheet's free structure may be given either way up. No sheet's stability was tested. Structures are Cartesian, in Å.", "method": "Each free sheet is relaxed in r²SCAN+rVV10 within its structure type, after a rough relaxation in PBEsol. Its band edges against the vacuum are HSE06's, with r²SCAN's shift by spin–orbit coupling. A slightly strained common cell, relaxed in r²SCAN+rVV10, adds the dipole that joining makes. It stands for a twisted or incommensurate stack, on which the spacing and binding depend. The sheets' mixing of states and screening of each other are left out, as are excitons, and an alloy is one ordered cell. All is in VASP, without spin polarisation.", "check_against_measurements": {"summary": "Five measured barriers for electrons, all between dichalcogenides of Mo, W or Pt, were missed by 0.07 eV on average, and the difference between two that share a sheet by 0.13 eV, against 0.29 for predicting no change. Three are differences of excitons' energies that neglect their binding, so are probably too small (Baranowski 2017, Catanzaro 2023, Zhao 2024), one is converted from a valence offset (Li 2021, with Goryca 2019's gaps), and the only one from tunnelling spectra was missed by 0.26 eV (Zhang 2025). No polar sheet, no sheet of Zr, Hf or Pd, and no gap or binding energy was checked.", "properties": {"barrier for electrons": {"bar": "missed, with only five measured junctions and four independent changes, where it asks for six of each (their error in a change was 0.13 eV, against 0.29 for predicting none)", "least_change_taken_as_resolved": "0.3 eV"}}, "failed": {"barrier for holes": "an error in a change of 1.12 eV, against a bar of 0.35 and 1.07 for predicting no change, mostly through three doubtful measurements among nine"}}, "caution": "Some of these results are doubtful; see the notes after them.", "first": {"name": "MoSe2", "formula": "MoSe2", "structure_type": "trigonal prisms, like MoS₂", "edges_against_the_facing_vacuum_eV": {"r2SCAN": {"valence": -5.551, "conduction": -3.987}, "HSE06": {"valence": -5.744, "conduction": -3.84}, "HSE06_with_spin_orbit_shift": {"valence": -5.643, "conduction": -3.849}}, "edges_in_this_cell's_zone": ["K", "K"], "gap_eV": 1.795, "least_direct_gap_eV": 1.795, "vacuum_rise_from_far_to_facing_side_eV": 0.0, "before_relaxing": {"symbols": ["Se", "Mo", "Se"], "cell": [[3.3536, 0.0, 0.0], [-1.6768, 2.904303, 0.0], [0.0, 0.0, 17.349461]], "positions": [[-0.0, 1.936202, 7.0], [0.0, 0.0, 8.674731], [-0.0, 1.936202, 10.349461]]}, "relaxed": {"symbols": ["Se", "Mo", "Se"], "cell": [[3.307754, 0.0, 0.0], [-1.653877, 2.864599, 0.0], [0.0, 0.0, 17.318361]], "positions": [[-0.0, 1.909733, 7.0], [-0.0, 0.0, 8.65918], [-0.0, 1.909733, 10.318361]]}}, "second": {"name": "Mo0.75W0.25Se2", "formula": "Mo3WSe8", "structure_type": "trigonal prisms, with the metals ordered in a 2×2 cell", "edges_against_the_facing_vacuum_eV": {"r2SCAN": {"valence": -5.492, "conduction": -3.923}, "HSE06": {"valence": -5.688, "conduction": -3.773}, "HSE06_with_spin_orbit_shift": {"valence": -5.556, "conduction": -3.78}}, "edges_in_this_cell's_zone": ["K", "K"], "gap_eV": 1.776, "least_direct_gap_eV": 1.776, "vacuum_rise_from_far_to_facing_side_eV": -0.0, "before_relaxing": {"symbols": ["Se", "Mo", "Se", "Se", "Mo", "Se", "Se", "Mo", "Se", "Se", "W", "Se"], "cell": [[6.7072, 0.0, 0.0], [-3.3536, 5.808606, 0.0], [0.0, 0.0, 17.349461]], "positions": [[-0.0, 1.936202, 7.0], [0.0, 0.0, 8.674731], [-0.0, 1.936202, 10.349461], [-1.6768, 4.840505, 7.0], [-1.6768, 2.904303, 8.674731], [-1.6768, 4.840505, 10.349461], [3.3536, 1.936202, 7.0], [3.3536, 0.0, 8.674731], [3.3536, 1.936202, 10.349461], [1.6768, 4.840505, 7.0], [1.6768, 2.904303, 8.674731], [1.6768, 4.840505, 10.349461]]}, "relaxed": {"symbols": ["Se", "Mo", "Se", "Se", "Mo", "Se", "Se", "Mo", "Se", "Se", "W", "Se"], "cell": [[6.615529, 0.0, 0.0], [-3.307764, 5.729216, 0.0], [0.0, 0.0, 17.323961]], "positions": [[0.001049, 1.910344, 7.00189], [-3.303195, 5.726578, 8.661981], [0.001049, 1.910344, 10.322072], [-1.653882, 4.774347, 7.0], [-1.653882, 2.869885, 8.661981], [-1.653882, 4.774347, 10.323961], [3.306716, 1.910344, 7.00189], [-0.00457, 5.726578, 8.661981], [3.306716, 1.910344, 10.322072], [1.653882, 4.773136, 7.00189], [1.653882, 2.864608, 8.661981], [1.653882, 4.773136, 10.322072]]}}, "alignment": "type II, with electrons in MoSe₂ and holes in Mo₀.₇₅W₀.₂₅Se₂, 1.69 eV apart", "barriers_from_first_into_second_eV": {"electron": 0.084, "hole": -0.102}, "stack": {"principal_strains": [[-0.0194, -0.0194], [0.0206, 0.0206]], "spacing_A": 3.544, "rigid_binding_meV_per_A2": 17.28, "rise_of_second_sheet_by_the_dipole_eV": 0.015, "before_relaxing": {"symbols": ["Se", "Mo", "Se", "Se", "Mo", "Se", "Se", "Mo", "Se", "Se", "Mo", "Se", "Se", "Mo", "Se", "Se", "Mo", "Se", "Se", "Mo", "Se", "Se", "Mo", "Se", "Se", "Mo", "Se", "Se", "Mo", "Se", "Se", "Mo", "Se", "Se", "Mo", "Se", "Se", "Mo", "Se", "Se", "Mo", "Se", "Se", "Mo", "Se", "Se", "Mo", "Se", "Se", "W", "Se", "Se", "Mo", "Se", "Se", "Mo", "Se", "Se", "Mo", "Se", "Se", "W", "Se", "Se", "Mo", "Se", "Se", "Mo", "Se", "Se", "Mo", "Se", "Se", "W", "Se"], "cell": [[11.694694, 0.0, 0.0], [5.847347, 10.127902, 0.0], [0.0, 0.0, 23.918322]], "positions": [[10.345307, 8.050383, 7.0], [8.995919, 9.348833, 8.65918], [10.345307, 8.050383, 10.318361], [13.493878, 7.271314, 7.0], [12.14449, 8.569763, 8.65918], [13.493878, 7.271314, 10.318361], [4.947756, 6.492245, 7.0], [15.293062, 7.790694, 8.65918], [4.947756, 6.492245, 10.318361], [8.096327, 5.713175, 7.0], [6.746939, 7.011624, 8.65918], [8.096327, 5.713175, 10.318361], [11.244899, 4.934106, 7.0], [9.895511, 6.232555, 8.65918], [11.244899, 4.934106, 10.318361], [2.698776, 4.155036, 7.0], [13.044082, 5.453486, 8.65918], [2.698776, 4.155036, 10.318361], [5.847347, 3.375967, 7.0], [4.497959, 4.674416, 8.65918], [5.847347, 3.375967, 10.318361], [8.995919, 2.596898, 7.0], [7.646531, 3.895347, 8.65918], [8.995919, 2.596898, 10.318361], [12.144491, 1.817828, 7.0], [10.795103, 3.116278, 8.65918], [12.144491, 1.817828, 10.318361], [3.598368, 1.038759, 7.0], [2.24898, 2.337208, 8.65918], [3.598368, 1.038759, 10.318361], [6.746939, 0.25969, 7.0], [5.397551, 1.558139, 8.65918], [6.746939, 0.25969, 10.318361], [15.742858, 9.608522, 7.0], [8.546123, 0.779069, 8.65918], [15.742858, 9.608522, 10.318361], [7.196735, 8.829453, 7.0], [0.0, 0.0, 8.65918], [7.196735, 8.829453, 10.318361], [11.028901, 5.233951, 16.916432], [12.002002, 0.174663, 15.256341], [11.028901, 5.233951, 13.59625], [11.030137, 1.857983, 16.918322], [12.002002, 3.541303, 15.256341], [11.030137, 1.857983, 13.594361], [8.107081, 6.920864, 16.916432], [9.086407, 1.857983, 15.256341], [8.107081, 6.920864, 13.59625], [8.107081, 3.547037, 16.916432], [9.081021, 5.233951, 15.256341], [8.107081, 3.547037, 13.59625], [5.181553, 1.857984, 16.916432], [12.002002, 6.926598, 15.256341], [5.181553, 1.857984, 13.59625], [11.030137, 8.609918, 16.918322], [12.002002, 10.293238, 15.256341], [11.030137, 8.609918, 13.594361], [2.259734, 3.544897, 16.916432], [9.086407, 8.609918, 15.256341], [2.259734, 3.544897, 13.59625], [2.259734, 0.17107, 16.916432], [3.233674, 1.857983, 15.256341], [2.259734, 0.17107, 13.59625], [16.876248, 8.609919, 16.916432], [6.154655, 3.550631, 15.256341], [16.876248, 8.609919, 13.59625], [5.182789, 5.233951, 16.918322], [6.154654, 6.91727, 15.256341], [5.182789, 5.233951, 13.594361], [13.954428, 10.296832, 16.916432], [3.23906, 5.23395, 15.256341], [13.954428, 10.296832, 13.59625], [13.954429, 6.923004, 16.916432], [14.928369, 8.609918, 15.256341], [13.954429, 6.923004, 13.59625]]}, "relaxed": {"symbols": ["Se", "Mo", "Se", "Se", "Mo", "Se", "Se", "Mo", "Se", "Se", "Mo", "Se", "Se", "Mo", "Se", "Se", "Mo", "Se", "Se", "Mo", "Se", "Se", "Mo", "Se", "Se", "Mo", "Se", "Se", "Mo", "Se", "Se", "Mo", "Se", "Se", "Mo", "Se", "Se", "Mo", "Se", "Se", "Mo", "Se", "Se", "Mo", "Se", "Se", "Mo", "Se", "Se", "W", "Se", "Se", "Mo", "Se", "Se", "Mo", "Se", "Se", "Mo", "Se", "Se", "W", "Se", "Se", "Mo", "Se", "Se", "Mo", "Se", "Se", "Mo", "Se", "Se", "W", "Se"], "cell": [[11.694694, 0.0, 0.0], [5.847347, 10.127902, 0.0], [0.0, 0.0, 24.189871]], "positions": [[10.345394, 8.050037, 7.000295], [8.995215, 9.349034, 8.68355], [10.343061, 8.048193, 10.363373], [13.493458, 7.271314, 7.000157], [12.142886, 8.570331, 8.682067], [13.490635, 7.273267, 10.360392], [4.948165, 6.492284, 7.000501], [15.292878, 7.791421, 8.682809], [4.947078, 6.494244, 10.366088], [8.096318, 5.712943, 7.000613], [6.747199, 7.01165, 8.68406], [8.096741, 5.709798, 10.365829], [11.24518, 4.934398, 7.0], [9.895042, 6.231568, 8.681797], [11.246234, 4.932044, 10.358838], [2.698994, 4.155217, 7.000308], [13.044598, 5.45396, 8.680699], [2.701192, 4.158076, 10.361943], [5.847493, 3.375974, 7.000567], [4.499208, 4.675388, 8.682947], [5.848416, 3.376343, 10.369471], [8.995716, 2.596666, 7.000508], [7.646997, 3.894431, 8.683523], [8.997219, 2.594893, 10.366786], [12.144528, 1.8176, 7.000443], [10.795691, 3.11499, 8.681991], [12.147869, 1.818167, 10.365058], [3.598331, 1.039102, 7.000609], [2.249829, 2.337578, 8.682891], [3.599485, 1.039667, 10.367621], [6.746611, 0.259786, 7.000657], [5.397276, 1.558686, 8.683788], [6.744249, 0.259921, 10.367377], [15.743099, 9.608398, 7.000608], [8.545647, 0.778548, 8.683694], [15.741288, 9.609885, 10.367411], [7.196636, 8.829538, 7.00065], [0.000157, -0.000309, 8.684465], [7.196536, 8.828645, 10.367796], [11.026447, 5.234371, 17.187485], [0.306482, 0.175611, 15.547287], [11.025252, 5.236131, 13.916147], [11.030469, 1.858126, 17.189587], [12.000688, 3.539866, 15.549334], [11.026353, 1.858196, 13.907148], [8.107841, 6.919402, 17.186994], [9.087245, 1.858575, 15.548607], [8.108456, 6.921162, 13.909587], [8.108278, 3.54871, 17.187264], [9.080223, 5.234695, 15.548839], [8.105759, 3.550212, 13.90817], [5.179585, 1.858019, 17.187026], [12.002007, 6.928154, 15.549792], [5.180326, 1.857234, 13.906665], [11.030187, 8.609499, 17.189871], [6.154948, 0.164791, 15.548794], [11.03374, 8.612796, 13.908872], [2.260763, 3.543132, 17.187378], [9.087781, 8.61038, 15.547973], [2.258941, 3.54025, 13.912777], [2.259799, 0.173073, 17.186653], [3.234077, 1.856939, 15.548386], [2.260396, 0.173452, 13.90809], [5.179954, 8.609765, 17.186989], [6.153565, 3.551445, 15.548712], [5.180529, 8.608724, 13.908003], [5.181787, 5.234509, 17.189641], [6.153883, 6.916084, 15.547614], [5.18296, 5.230575, 13.906006], [8.107356, 0.167306, 17.187048], [3.240514, 5.232853, 15.54923], [8.109275, 0.167843, 13.908125], [13.955457, 6.924727, 17.187385], [14.929885, 8.610206, 15.547987], [13.958334, 6.922193, 13.914679]]}}, "notes_on_the_results": {"warnings": ["One barrier is too near zero for this method to settle the type of alignment."]}, "run_times": ["r²SCAN+rVV10 relaxation of a free sheet in VASP, on 10×10 k-points (3 atoms): 293 s on 16 vCPUs (Intel Xeon).", "r²SCAN and HSE06 bands of a free sheet in VASP, on 18×18 k-points (3 atoms): 258 s on 16 vCPUs (Intel Xeon).", "r²SCAN bands of a free sheet with spin–orbit coupling in VASP, on 36×36 k-points (3 atoms): 449 s on 16 vCPUs (Intel Xeon).", "r²SCAN+rVV10 relaxation of a free sheet in VASP, on 5×5 k-points (12 atoms): 1,054 s on 16 vCPUs (AMD EPYC).", "r²SCAN and HSE06 bands of a free sheet in VASP, on 6×6 k-points (12 atoms): 244 s on 60 vCPUs (AMD EPYC).", "r²SCAN bands of a free sheet with spin–orbit coupling in VASP, on 6×6 k-points (12 atoms): 216 s on 60 vCPUs (AMD EPYC).", "r²SCAN+rVV10 search for the stack's spacing in VASP, on 2×2 k-points (75 atoms): 1,238 s on 60 vCPUs (AMD EPYC).", "r²SCAN+rVV10 relaxation of the stack in VASP, on 2×2 k-points (75 atoms): 1,087 s on 60 vCPUs (AMD EPYC).", "r²SCAN+rVV10 energy and dipole of the stack in VASP, on 2×2 k-points (75 atoms): 1,457 s on 60 vCPUs (AMD EPYC).", "r²SCAN+rVV10 energy and dipole of the stack's lower sheet in VASP, on 2×2 k-points (39 atoms): 454 s on 60 vCPUs (AMD EPYC).", "r²SCAN+rVV10 energy and dipole of the stack's upper sheet in VASP, on 2×2 k-points (36 atoms): 765 s on 60 vCPUs (AMD EPYC)."]}